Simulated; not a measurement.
{"formula": "CoPd6Cu", "space_group": "Fm-3m", "property": "relaxed structure and formation energy", "method": {"name": "r²SCAN", "program": "dft", "known_error": "On magnetic metals in our tests, it missed measured formation enthalpies by 0.08 eV per atom and volumes by 2% on average. Its competing phases and elements may have used any of our builds. Put on one zero, their energies agreed within 0.13 meV per atom in nine of ten, but about one magnetic run in fifty ended in another state."}, "notes": ["A learned potential took the relaxation's first steps, and DFT finished it. No distortion of lower symmetry was looked for, except any that an order of spins or orbitals brings, so the crystal may be unstable against one.", "The hull is built from a list of measured and predicted phases of these elements, in the same method. Most of those were relaxed by a learned potential and then loosely by DFT, which in a few left the potential's cell as it was.", "In our tests the cohesive energies of 22 transition metals missed by 0.4 eV per atom on average, and a compound carries its elements' errors in proportion.", "The states at the Fermi level are averaged over about 0.1 eV.", "The formation energy is relative to ferromagnetic fcc Co (lower in r²SCAN than its usual form), fcc Pd (ferromagnetic in r²SCAN, unlike the real metal; the moments lower that metal by about 10 meV per Pd atom) and fcc Cu.", "Our list of phases has no other structure of this formula, so none was compared.", "r²SCAN puts the magnetic metals Cr, Fe and Co too low in energy beside many of their compounds, so one that has been made can seem unstable, most of all where that element is among its competing phases. In our tests, the formation energies of CoSb, Co₂P, Zr₂Co, HfCo₂, FeGe, FeSi and Cr₃Si lay about 0.1 to 0.2 eV per atom above measured ones, but those of Pt's alloys with Cr or Fe (CrPt₃, FePt, FePt₃ and Fe₃Pt) lay about as far below.", "r²SCAN can give a metal moments that are too large, or that the real one lacks, and can choose the wrong order."], "structure": {"cell": {"a": 7.688}, "sites": [["Co", "4a", 0, 0, 0], ["Pd", "24d", 0, 0.25, 0.25], ["Cu", "4b", 0.5, 0.5, 0.5]], "relaxed_in": "r²SCAN", "before_relaxation": {"source": "a calculated one, made by putting other elements into a structure from the Materials Project or the Crystallography Open Database and relaxing it with the learned potential PET-OMat", "space_group": "Fm-3m", "cell": {"a": 7.731}, "sites": [["Co", "4a", 0, 0, 0], ["Pd", "24d", 0, 0.25, 0.25], ["Cu", "4b", 0.5, 0.5, 0.5]]}}, "values": {"formation_energy_eV_per_atom": -0.017, "energy_above_hull_meV_per_atom": 30, "cohesive_energy_eV_per_atom": 4.17, "band_gap_eV": 0.0, "states_at_fermi_level_per_eV_per_atom": 1.13, "unenhanced_sommerfeld_coefficient_mJ_per_K2_per_mol_of_atoms": 2.67, "density_g_per_cm3": 11.12, "volume_Å3_per_atom": 14.2, "magnetic_order": "ferromagnetic", "kind_of_order_is_decided_in_this_method": true, "net_moment_μB_per_formula_unit": 3.9, "dimensions_of_bonding": 3, "is_polar": false, "nearest_neighbours_Å": {"Co–Pd": 2.72, "Pd–Cu": 2.72}, "neighbours": {"Co": "12 Pd at 2.72 Å [cuboctahedron]", "Pd": "2 Co at 2.72 Å, 8 Pd at 2.72 Å and 2 Cu at 2.72 Å [cuboctahedron]", "Cu": "12 Pd at 2.72 Å [cuboctahedron]"}, "shortest_distances_of_other_pairs_Å": {"Co–Cu": 3.84}, "lowest_mixture_of_other_formulas": [{"formula": "CoPd8", "space_group": "I4/mmm", "share_of_atoms": 0.562, "formation_energy_eV_per_atom": -0.021, "structure_is_from": "OQMD"}, {"formula": "PdCu", "space_group": "Pm-3m", "share_of_atoms": 0.25, "formation_energy_eV_per_atom": -0.124, "structure_is_from": "the Materials Project"}, {"formula": "CoPd2", "space_group": "I4/mmm", "share_of_atoms": 0.188, "formation_energy_eV_per_atom": -0.025, "structure_is_from": "Alexandria"}], "energy_above_that_mixture_meV_per_atom": 30}, "run_times": {"relaxation_and_ground_state": ["The learned potential PET-OMat, first guess at the structure, which DFT may not use (8 atoms): 8 s on 4 vCPUs (AMD EPYC).", "r²SCAN single point, 8 runs: from 5 s (8 atoms, 5×5×5 k-mesh, spin-polarised) to 3.4 min (32 atoms, 128 k-points, spin-polarised, light settings) on 4 vCPUs, summing to 6.1 min.", "r²SCAN single point (32 atoms, 256 k-points, spin-polarised): 2.5 min on 16 vCPUs (Intel Xeon).", "r²SCAN relaxation, 3 runs (spin-polarised, 4 steps): from 9 s (8 atoms, 7×7×7 k-mesh) to 79 s (32 atoms, 256 k-points) on 16 vCPUs (AMD EPYC), summing to 1.7 min.", "r²SCAN single point (16 atoms, 216 k-points, spin-polarised, light settings): 13 s on 16 vCPUs (AMD EPYC).", "r²SCAN single point (16 atoms, 256 k-points, spin-polarised, light settings): 2.0 min on 4 vCPUs (Intel Xeon Platinum 8259CL).", "r²SCAN single point with band energies (8 atoms, 9×9×9 k-mesh, bands at 72 k-points, spin-polarised): 28 s on 4 vCPUs (Intel Xeon Platinum 8488C).", "Together these used 1.8 vCPU-hours."]}}